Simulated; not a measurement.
{"formula": "C10H10N4O2", "space_group": "P-1", "property": "band gap", "method": {"name": "HSE06, without phonons or spin–orbit coupling, but for the values that name the coupling", "program": "dft", "known_error": ""}, "notes": ["HSE06's band edges were sought on its k-mesh, at points where the ground state's bands lie at or near their edges, and where its own levels pointed to a narrower gap. So a place that symmetry doesn't fix is usually taken from those bands, and is only rough.", "Coordinates of k are in the reciprocal axes of the conventional cell."], "structure": {"cell": {"a": 6.979, "b": 8.459, "c": 8.747, "alpha": 96.4, "beta": 108.3, "gamma": 99.73}, "sites": [["C", "2i", 0.0101, 0.185, 0.2991], ["C", "2i", 0.1142, 0.7799, 0.8526], ["C", "2i", 0.2282, 0.9175, 0.9815], ["C", "2i", 0.3392, 0.1664, 0.1059], ["C", "2i", 0.3808, 0.3357, 0.1519], ["C", "2i", 0.3838, 0.6958, 0.5869], ["C", "2i", 0.4228, 0.7692, 0.1963], ["C", "2i", 0.4231, 0.8639, 0.6303], ["C", "2i", 0.4358, 0.0693, 0.2145], ["C", "2i", 0.48, 0.5978, 0.6931], ["H", "2i", 0.0344, 0.4109, 0.7522], ["H", "2i", 0.0573, 0.1952, 0.6297], ["H", "2i", 0.0866, 0.1629, 0.8086], ["H", "2i", 0.2743, 0.6372, 0.4681], ["H", "2i", 0.2891, 0.687, 0.2035], ["H", "2i", 0.3056, 0.4106, 0.069], ["H", "2i", 0.3452, 0.9371, 0.5469], ["H", "2i", 0.4415, 0.4673, 0.651], ["H", "2i", 0.4902, 0.7054, 0.1181], ["H", "2i", 0.4633, 0.1889, 0.6817], ["O", "2i", 0.0077, 0.5236, 0.7345], ["O", "2i", 0.0232, 0.2284, 0.7263], ["N", "2i", 0.109, 0.1621, 0.4245], ["N", "2i", 0.1259, 0.6305, 0.8694], ["N", "2i", 0.2112, 0.0684, 0.9618], ["N", "2i", 0.3621, 0.9108, 0.1317]], "relaxed_in": "r²SCAN+rVV10", "starting_structure": "a measured one from the Crystallography Open Database"}, "values": {"band_gap_eV": 3.18, "gap_type": "indirect", "valence_top_at": "zone-boundary point k = (0.5, 0, −0.5)", "conduction_bottom_at": "near k = (−0.18, 0.38, 0.29)", "least_direct_gap_eV": 3.22, "least_direct_gap_at": "near k = (−0.4, 0.39, 0.34)", "band_gap_with_spin_orbit_eV": 3.18}, "ground_state": {"method": "r²SCAN+rVV10", "program": "dft", "energy_above_hull_meV_per_atom": 278, "band_gap_eV": 2.48, "magnetic_order": "none"}, "notes_on_the_results": {"notes": ["Spin–orbit coupling doesn't change the gap in r²SCAN on this structure, and so is taken not to change HSE06's.", "The remaining notes are on the crystal's structure and ground state.", "Its volume ends 6% smaller than in the measured structure from which it began. The calculation leaves out thermal and zero-point expansion."]}, "run_times": {"this_property": ["HSE06 single point with band energies (52 atoms, 24 k-points, bands at 8 k-points): 30 s on 32 vCPUs (AMD EPYC).", "r²SCAN single point, 2 runs (52 atoms): 10 s (24 k-points) and 24 s (96 k-points) on 16 vCPUs (Intel Xeon).", "r²SCAN single point with band energies, 3 runs (52 atoms, 24 k-points): from 9 s (bands at 15 k-points) to 21 s (bands at 86 k-points) on 16 vCPUs (Intel Xeon), summing to 48 s.", "r²SCAN+SOC single point with band energies (52 atoms, 24 k-points, with a search for the band edges over many further k-points): 28 s on 16 vCPUs (Intel Xeon).", "Together these used 45 vCPU-minutes.", "Of these, the runs added for a study of the band edges with spin–orbit coupling (methods run: r²SCAN, r²SCAN+SOC) used 29 vCPU-minutes.", "A calculation may also rest on runs that weren't added for it."]}}